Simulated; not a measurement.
{"formula": "SrCdSi", "space_group": "P6_3/mmc", "property": "band gap", "method": {"name": "HSE06, without phonons or spin–orbit coupling", "program": "dft", "known_error": "In our tests HSE06 closed several narrow gaps, of up to 0.3 eV, and an optical one of 0.75 eV. A zero can also be false where the real crystal has a lower symmetry."}, "caution": "The crystal's structure or ground state is in some doubt; see the notes after the results.", "values": {"band_gap_eV": 0.0}, "structure": {"cell": {"a": 4.548, "c": 8.889}, "sites": [["Sr", "2a", 0, 0, 0], ["Cd", "2c", "1/3", "2/3", 0.25], ["Si", "2d", "1/3", "2/3", 0.75]], "relaxed_in": "r²SCAN", "starting_structure": "a calculated one, made by putting other elements into a structure from the Materials Project or the Crystallography Open Database and relaxing it with the learned potential PET-OMat"}, "ground_state": {"method": "r²SCAN", "program": "dft", "energy_above_hull_meV_per_atom": 0, "band_gap_eV": 0.0, "magnetic_order": "none"}, "notes_on_the_results": {"notes": ["The bands touch, cross or nearly do, so any gap is under 0.05 eV.", "The band edges aren't followed once the gap has closed, so how far the bands overlap or have crossed is unknown.", "The remaining notes are on the crystal's structure and ground state.", "The ground state's bands, in r²SCAN, touch or overlap only slightly, and that functional can close a real gap."]}, "run_times": {"this_property": ["HSE06 single point with band energies (6 atoms, 108 k-points, bands at 3 k-points): 24 s on 16 vCPUs (Intel Xeon)."]}}